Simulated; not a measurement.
{"formula": "ScRu2Sb", "space_group": "Fm-3m", "property": "Mössbauer parameters", "of": {"nucleus": "99Ru"}, "method": {"name": "r²SCAN", "program": "dft", "known_error": "In our tests its isomer shifts missed 11 measured ones by 0.06 mm/s on average, of a range of 1.9."}, "notes": ["The parameters are for atoms at rest. Velocities are for the γ ray of 89.4 keV.", "The isomer shift is against Ru metal, from the density at the nucleus by a straight line that is fitted to the measured shifts of 11 sites. Four of those are complex ions, which we calculated in salts of our own choice.", "The values leave out spin–orbit coupling."], "caution": "The crystal's structure or ground state is in some doubt; see the notes after the results.", "values": {"sites": {"Ru": {"isomer_shift_mm_per_s": -0.68, "quadrupole_coupling_mm_per_s": 0}}}, "structure": {"cell": {"a": 6.345}, "sites": [["Sc", "4a", 0, 0, 0], ["Ru", "8c", 0.25, 0.25, 0.25], ["Sb", "4b", 0.5, 0.5, 0.5]], "relaxed_in": "r²SCAN", "starting_structure": "a calculated one from the Materials Project"}, "ground_state": {"method": "r²SCAN", "program": "dft", "energy_above_hull_meV_per_atom": 0, "magnetic_order": "none"}, "notes_on_the_results": {"notes": ["By Löwdin's projections, Ru's d orbitals hold 7.66 electrons. These counts move charge from anions to cations, so they compare only between sites with like neighbours, and to about 0.03 electron.", "The remaining notes are on the crystal's structure and ground state.", "The ground state's bands, in r²SCAN, touch or overlap only slightly, and that functional can close a real gap."]}, "run_times": {"this_property": ["r²SCAN single point with electric field gradients, 2 runs (4 atoms): 8 s (18×18×18 k-mesh) and 20 s (25×25×25 k-mesh) on 4 vCPUs (AMD EPYC).", "r²SCAN single point (4 atoms, 15×15×15 k-mesh): 11 s on 4 vCPUs (AMD EPYC).", "Together these used 2.6 vCPU-minutes."]}}